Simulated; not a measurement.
{"formula": "Sc2RhPtGa4", "space_group": "Amm2", "property": "Bader charges", "method": {"name": "r²SCAN, with Bader's analysis of the density", "program": "our DFT code", "known_error": "In our tests on over 100 crystals, our DFT code's and VASP's mean charges of an element differed by 0.01 e in the median, and by about 0.3 e at most, in perchlorates, where our DFT code's match a calculation with all the electrons."}, "notes": ["Sites are numbered by element in the order of the structure's list, and are given only where an element's atoms differ by 0.05 e or more.", "A Bader charge is not an oxidation state: in a salt it's usually smaller, and in an alloy it also counts how the atoms share the space.", "Our own script averages the atoms' charges, and gives any maximum of the density on a bond between two like atoms of a non-metal or metalloid to those atoms.", "Electrons between the atoms, as in an electride, count as an atom's unless the density has a maximum there.", "The values leave out spin–orbit coupling."], "values": {"mean_charges_e": {"Sc": 1.61, "Rh": -1.37, "Pt": -1.71, "Ga": -0.04}, "charges_of_unlike_sites_e": {"Ga1": -0.07, "Ga2": -0.01}, "mean_basin_volumes_Å3": {"Sc": 11.4, "Rh": 21.5, "Pt": 24.1, "Ga": 16.3}}, "structure": {"cell": {"a": 6.54, "b": 4.208, "c": 9.711}, "sites": [["Sc", "2a", 0, 0, 0], ["Sc", "2b", 0.5, 0, 0.1654], ["Rh", "2a", 0, 0, 0.2844], ["Pt", "2b", 0.5, 0, 0.8774], ["Ga", "4c", 0.1971, 0, 0.7109], ["Ga", "4c", 0.2972, 0, 0.4501]], "relaxed_in": "r²SCAN", "starting_structure": "a calculated one from the Open Quantum Materials Database"}, "ground_state": {"method": "r²SCAN", "program": "our DFT code", "energy_above_hull_meV_per_atom": 18, "magnetic_order": "none"}, "run_times": {"this_property": ["Our DFT code, r²SCAN single point with Bader charges (8 atoms, 750 k-points): 45 s on 4 vCPUs (AMD EPYC)."]}}